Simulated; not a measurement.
{"formula": "Ag2BeSiO4", "space_group": "Pca2_1", "property": "elastic stiffness", "method": {"name": "r²SCAN, from the stresses under small strains with the atoms relaxed, at 0 K", "program": "dft", "known_error": "In our tests of r²SCAN on semiconductors and insulators without moments, the bulk modulus was typically 6% from the measured one (167 crystals), and the shear modulus 4%, mostly too high (57)."}, "notes": ["The remaining notes are on the crystal's structure and ground state.", "r²SCAN puts Cu's and Ag's filled d levels too high, so such a compound's gap is typically 0.8 to 1.5 eV too narrow, and can close."], "caution": "Some of these results are doubtful; see the notes after them.", "values": {"bulk_modulus_GPa": null, "shear_modulus_GPa": null, "young_modulus_GPa": null, "poisson_ratio": null, "elastically_stable": null, "elastic_constants_GPa": null, "density_g_per_cm3": 5.92}, "structure": {"cell": {"a": 10.041, "b": 4.912, "c": 14.408}, "sites": [["Ag", "4a", 0.0056, 0.0174, 0], ["Ag", "4a", 0.0073, 0.5003, 0.3813], ["Ag", "4a", 0.2433, 0.0108, 0.6297], ["Ag", "4a", 0.2401, 0.5018, 0.7493], ["Be", "4a", 0.0053, 0.0327, 0.2505], ["Be", "4a", 0.2393, 0.4909, 0.5057], ["Si", "4a", 0.0095, 0.5334, 0.1312], ["Si", "4a", 0.2435, -0.0077, 0.8766], ["O", "4a", 0.0078, 0.7884, 0.6554], ["O", "4a", 0.0079, 0.2879, 0.7258], ["O", "4a", 0.1046, 0.3717, 0.5564], ["O", "4a", 0.1145, 0.8709, 0.821], ["O", "4a", 0.1496, 0.1018, 0.2996], ["O", "4a", 0.1578, 0.5905, 0.0876], ["O", "4a", 0.1959, 0.2441, 0.9434], ["O", "4a", 0.1938, 0.7468, 0.4393]], "relaxed_in": "r²SCAN", "starting_structure": "a calculated one from the Materials Project"}, "ground_state": {"method": "r²SCAN", "program": "dft", "energy_above_hull_meV_per_atom": 26, "magnetic_order": "none"}, "notes_on_the_results": {"notes": ["A strain of about 1% moves atoms by up to 0.58 Å, too far for the stresses to be taken as linear in it, so there are no reliable elastic constants. The crystal is very soft along that motion, or unstable. Atoms of the site O6, counting that element's sites in the structure's order, move furthest, one of them roughly along [10−1], under the strain ε₃ = +1%, ε₆ = −1.5% (x along a and y in the plane of a and b).", "A linear fit to the stresses all the same gives, in GPa, C₁₁ = 210, C₁₂ = 93.8, C₁₃ = 98.0, C₂₂ = 165, C₂₃ = 100, C₃₃ = 128, C₄₄ = 49.8, C₅₅ = 30.2, C₆₆ = −29.2 (atoms relaxed under strains of about 1%, x along a and y in the plane of a and b). By those the crystal would be mechanically unstable, but such a fit can't show that it is. These numbers may be far off, and don't count as results."]}, "run_times": {"this_property": ["r²SCAN relaxation in a fixed cell for the elastic constants, 2 runs (64 atoms, 30 k-points): 7 s (6 steps) and 8 s (7 steps) on one H100 GPU.", "r²SCAN relaxation in a fixed cell for the elastic constants, 4 runs (64 atoms, 30 k-points): from 62 s (5 steps) to 4.6 min (6 steps) on 16 vCPUs, summing to 9.8 min.", "Together these used 2.6 vCPU-hours and 15 s of an H100."]}}